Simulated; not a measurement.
{"formula": "BiCd3GaO6", "space_group": "R3m", "property": "spin–orbit splittings at the band edges", "method": {"name": "r²SCAN with spin–orbit coupling", "program": "dft", "known_error": "In our tests on 11 semiconductors with no atom heavier than tellurium, r²SCAN's split-off energies were typically 5% under the measured ones (in Carrier and Wei, arXiv:cond-mat/0403409), while its gaps are usually too narrow, and its spin splittings have had only one test against measurement (Sakano et al., arXiv:1205.3005)."}, "notes": ["The bands, and so the gap, were made self-consistent with spin–orbit coupling, with no atom moved.", "Coordinates of k are in the reciprocal axes of the conventional cell.", "The remaining notes are on the crystal's structure and ground state.", "The gap of an oxide of Zn, Cd, In or tetravalent Sn in r²SCAN is often half the real one."], "caution": "Some of these results are doubtful; see the notes after them.", "values": {"r²SCAN_gap_without_the_coupling_eV": 0.47, "r²SCAN_gap_with_the_coupling_eV": 0.38, "valence_top_at": "near k = (0.33, 0.33, 0.13)", "conduction_bottom_at": "zone-boundary point k = (0, 0, 1.5)", "valence_spin_splitting_meV": 0, "conduction_spin_splitting_meV": 0, "conduction_spin_splitting_coefficient_α_eV_Å": 0.07}, "structure": {"cell": {"a": 3.607, "c": 44.142}, "sites": [["Bi", "3a", 0, 0, 0], ["Cd", "3a", 0, 0, 0.1416], ["Cd", "3a", 0, 0, 0.2573], ["Cd", "3a", 0, 0, 0.7428], ["Ga", "3a", 0, 0, 0.8661], ["O", "3a", 0, 0, 0.0919], ["O", "3a", 0, 0, 0.1994], ["O", "3a", 0, 0, 0.3067], ["O", "3a", 0, 0, 0.6932], ["O", "3a", 0, 0, 0.8234], ["O", "3a", 0, 0, 0.9087]], "relaxed_in": "r²SCAN", "starting_structure": "a calculated one, made by putting other elements into a structure from the Materials Project or the Crystallography Open Database and relaxing it with the learned potential PET-OMat"}, "ground_state": {"method": "r²SCAN", "program": "dft", "energy_above_hull_meV_per_atom": 100, "magnetic_order": "none"}, "notes_on_the_results": {"notes": ["r²SCAN's gap with the coupling, 0.38 eV, is well under HSE06's with spin–orbit coupling, 1.04, which can make the spin splittings many times too large.", "Without the coupling, neither edge is a threefold level that lies clear of the other bands, so no split-off energy is given.", "Spins at the valence edge: the band's two branches lie within 1 meV of each other. The edge is a valley away from the k-points at which time reversal makes them meet, so it has no linear coefficient.", "Spins at the conduction edge: the band's two branches lie within 1 meV of each other. Near the zone-boundary point k = (0, 0, 1.5) they part by 2αk, with a linear coefficient α of 0.07 eV Å across [0 0 1] and next to nothing along it. The spins circle round the point at right angles to k, in Rashba's pattern. Their component along any one axis makes up at most 50% of their squared length, with each direction of k weighted by its splitting squared. Rashba's pattern makes up 100% of the spins' squared length, with the same weights."]}, "run_times": {"this_property": ["r²SCAN+SOC single point with band energies (11 atoms, 121 k-points, with a search for the band edges over many further k-points): 35 s on 16 vCPUs (Intel Xeon)."]}}